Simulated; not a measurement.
{"formula": "CaGa2Al", "space_group": "Cmcm", "property": "plasma frequency and Fermi velocity", "method": {"name": "r²SCAN", "program": "The DFT code and BoltzTraP2 26.3.1", "known_error": "In our tests on 28 metals, its plasma frequencies missed the measured ones by 13% in the median and were mostly too high, most of all in the magnets Fe and FeSn, at 1.7 and 2.6 times the measured."}, "notes": ["BoltzTraP2 interpolated the bands from 560 irreducible k-points. The sums over the Fermi surface are at 300 K, without spin–orbit coupling. The plasma frequency is Drude's, unscreened. All electrons are taken to have one mean free path λ, which isn't calculated. Correlations that make electrons heavier are left out."], "values": {"plasma_frequency_eV": 4.68, "rms_fermi_velocity_1e5_m_per_s": 7.11, "resistivity_times_mean_free_path_1e-16_ohm_m2": 17.5, "lowest_plasma_frequency_eV": 4.22, "highest_plasma_frequency_eV": 4.92, "resistivity_times_mean_free_path_along_best_axis_1e-16_ohm_m2": 15.9, "resistivity_times_mean_free_path_along_worst_axis_1e-16_ohm_m2": 20.5}, "structure": {"cell": {"a": 4.344, "b": 11.023, "c": 6.724}, "sites": [["Ca", "4c", 0, 0.081, 0.25], ["Ga", "8f", 0, 0.3808, 0.0534], ["Al", "4c", 0, 0.7939, 0.25]], "relaxed_in": "r²SCAN", "starting_structure": "a calculated one from the Alexandria database"}, "ground_state": {"method": "r²SCAN", "program": "dft", "energy_above_hull_meV_per_atom": 102, "magnetic_order": "none"}, "notes_on_the_results": {"notes": ["The plasma frequency is 4.92 eV along c, 4.85 along b and 4.22 along a, with a root mean square of 4.68. On their own k-mesh, these sums have 0.33 states per eV and atom at the Fermi level.", "The resistivity times λ is 15.9 × 10⁻¹⁶ Ω m² along c, 16.6 along b and 20.5 along a, with a harmonic mean of 17.5.", "The remaining notes are on the crystal's structure and ground state.", "Another structure of this formula, one from Alexandria in space group Pnma, lies 85 meV per atom below the crystal."]}, "run_times": {"this_property": ["r²SCAN single point with band energies (8 atoms, 300 k-points, bands at 102 k-points): 27 s on 4 vCPUs (Intel Xeon).", "r²SCAN single point with band energies, 4 runs (8 atoms, 300 k-points): from 4 s (bands at 228 k-points) to 16 s (bands at 560 k-points) on 16 vCPUs, summing to 41 s.", "BoltzTraP2, band interpolation and Boltzmann transport, 3 runs (8 atoms, 6 bands): from 6 s (102 irreducible k-points) to 8 s (560 irreducible k-points) on 4 vCPUs (AMD EPYC), summing to 20 s.", "Together these used 14 vCPU-minutes."]}}